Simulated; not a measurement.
{"formula": "LaSe2F", "space_group": "P-1", "property": "large polarons", "method": {"name": "r²SCAN, by Fröhlich's model and Feynman's solution of it, from the band masses, the Born charges and the vibrations at Γ", "program": "dft", "known_error": "In our tests on six simple semiconductors and halides, the electrons' coupling lay within 20% of the value that follows from measurements in five (listed by Devreese, arXiv:cond-mat/0004497) and was half of it in CuCl (whose measured phonon we took from memory), and holes, edges of d or f bands and compounds of Pb, Bi or Po weren't tested."}, "notes": ["Spin–orbit coupling is left out. Where an edge is made of the levels of Se, other than s levels, it can change that carrier's mass severalfold, and the other values change with the mass.", "Masses are in electron masses, at the polar phonons' energy from each band edge, and α is the Fröhlich coupling. The model leaves out short-range forces, which can trap a carrier whatever its α.", "Here k is in the reciprocal vectors of the cell that is given.", "The remaining notes are on the crystal's structure and ground state.", "The gap in r²SCAN is typically 20 to 30% too narrow, by our tests."], "caution": "Some of these results are doubtful; see the notes after them.", "structure": {"cell": {"a": 4.219, "b": 5.843, "c": 8.449, "alpha": 94.98, "beta": 97.52, "gamma": 110.47}, "sites": [["La", "2i", 0.2049, 0.0214, 0.2928], ["Se", "2i", 0.0732, 0.5409, 0.6457], ["Se", "2i", 0.4815, 0.1938, 0.9745], ["F", "2i", 0.315, 0.085, 0.5815]], "relaxed_in": "r²SCAN", "starting_structure": "a calculated one from the Alexandria database"}, "values": {"electron_frohlich_coupling": 1.74, "electron_polaron_binding_meV": 48, "electron_polaron_mass_m_e": 0.82, "hole_frohlich_coupling": 2.32, "hole_polaron_binding_meV": 64, "hole_polaron_mass_m_e": 2.3, "mean_longitudinal_polar_phonon_meV": 26}, "ground_state": {"method": "r²SCAN", "program": "dft", "energy_above_hull_meV_per_atom": 67, "magnetic_order": "none"}, "notes_on_the_results": {"notes": ["ε∞ is 6.06 and ε₀ is 12.3, and 1/ε∞ − 1/ε₀, as a mean over directions, is 0.0845. The longitudinal polar modes that screen most lie between 18 and 43 meV.", "Electrons, at the zone-boundary point k = (0.5, −0.5, 0): the conductivity mass is 0.48, and α uses ⟨√m⟩² = 0.76. Summed over the polar modes, α is 1.74, and with a mean phonon of 27 meV the length √(ħ/2mω) is 13.7 Å. The polaron is bound by 47.5 meV, and its mass is 0.82. With the band's anisotropy, the coupling is taken to add to the polaron's mass as α = 2.60 would in a round band. By direction and band, the masses run from about 0.19 to 3.7 or more, so one mass stands for them only roughly. Another valley at a point near k = (0.11, −0.5, 0.42), 0.06 eV further from the gap, is left out.", "Holes, at the zone-boundary point k = (0, 0.5, −0.5): the conductivity mass is 1.3, and α uses ⟨√m⟩² = 1.5. Summed over the polar modes, α is 2.32, and with a mean phonon of 27 meV the length √(ħ/2mω) is 9.9 Å. The polaron is bound by 63.6 meV, and its mass is 2.3. With the band's anisotropy, the coupling is taken to add to the polaron's mass as α = 2.64 would in a round band. By direction and band, the masses run from about 0.79 to 2.9 or more, so one mass stands for them only roughly. Another valley at a point near k = (0, −0.25, 0.11), 0.10 eV further from the gap, is left out.", "With so narrow a calculated gap, ε∞ and a light band's mass can be far off, and the polarons' values with them."]}, "run_times": {"this_property": ["r²SCAN DFPT Γ-point phonons, permittivity and Born charges with their ground state (8 atoms, 140 k-points, further k-points of its own for the field's response): 1.9 min on 16 vCPUs (Intel Xeon).", "r²SCAN single point with band energies, 2 runs (8 atoms, 56 k-points, bands at 189 k-points): 6 to 12 s each on 16 vCPUs.", "r²SCAN single point with band energies, 6 runs (8 atoms, 56 k-points): from 11 s (bands at 16 k-points) to 21 s (bands at 30 k-points) on 4 vCPUs (Intel Xeon), summing to 1.7 min.", "Together these used 43 vCPU-minutes."]}}